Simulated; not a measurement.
{"formula": "C14H10CdN6Zn", "space_group": "Cccm", "property": "refractive index and optical absorption", "method": {"name": "r²SCAN+rVV10 by independent particles, moved to HSE06's gap, without excitons, local fields, phonons or spin–orbit coupling", "program": "dft", "known_error": "In our tests on 54 crystals with direct gaps over 1.2 eV, it missed the refractive index measured below the gap by 3% on average, while Abbe numbers were about a quarter too high, and absorption near the edge was often only half the measured."}, "notes": ["Local fields, which are strong in a molecule or a molecular ion, would lower the index most along its bonds, and can halve the birefringence.", "Coordinates of k are in the reciprocal axes of the conventional cell.", "The remaining notes are on the crystal's structure and ground state.", "The gap in r²SCAN+rVV10 is typically 20 to 30% too narrow, by our tests."], "caution": "The crystal's structure or ground state is in some doubt; see the notes after the results.", "values": {"refractive_index_at_long_wavelengths": 1.62, "electronic_permittivity": 2.62, "refractive_index_at_589_nm": 1.65, "refractive_index_at_589_nm_by_polarisation": {"along a": 1.66, "along b": 1.55, "along c": 1.72}, "birefringence_at_long_wavelengths": 0.16, "birefringence_at_589_nm": 0.176, "abbe_number": 31, "onset_of_direct_absorption_at_1_per_μm_eV": 5.26, "onset_above_band_gap_eV": 0.06, "onset_of_direct_absorption_at_10_per_μm_eV": 5.58, "direct_absorption_at_589_nm_per_μm": 0, "efficiency_of_an_ideal_solar_cell_0.5_μm_thick_by_direct_absorption_percent": 0.0}, "structure": {"cell": {"a": 9.053, "b": 13.621, "c": 14.221}, "sites": [["Cd", "4e", 0.25, 0.25, 0], ["Zn", "4a", 0, 0, 0.25], ["C", "8l", 0.2698, 0.6051, 0], ["C", "16m", 0.056, 0.3365, 0.4191], ["C", "16m", 0.1195, 0.0871, 0.1678], ["C", "16m", 0.1975, 0.3752, 0.416], ["N", "8l", 0.0135, 0.3173, 0], ["N", "16m", 0.1805, 0.1405, 0.1178], ["H", "8l", 0.1192, 0.9248, 0], ["H", "16m", 0.0049, 0.3195, 0.1446], ["H", "16m", 0.2494, 0.3889, 0.3487]], "relaxed_in": "r²SCAN+rVV10", "starting_structure": "a measured one from the Crystallography Open Database"}, "ground_state": {"method": "r²SCAN+rVV10", "program": "dft", "energy_above_hull_meV_per_atom": 254, "magnetic_order": "none"}, "notes_on_the_results": {"notes": ["Every transition is moved up by 0.80 eV, which makes the least direct gap 5.20 eV, as in HSE06. That is also its band gap.", "The transition across r²SCAN+rVV10's least direct gap, at the zone-boundary point k = (0.5, 0.5, 0), is forbidden or nearly so: its Kane energy 2|p|²/m is under 0.01 eV. The first transition at that point whose mean Kane energy is 1 eV or more lies 0.42 eV higher.", "Some polarisation reaches 1 per μm at 5.24 eV, and at 6.16 eV all of them do, a spread of 0.92 eV. By axis, it is first reached at 6.10 eV along a, 5.24 eV along b and 5.28 eV along c.", "Up to 12 eV, the mean ε₂, smoothed by 0.1 eV, has 5 peaks, of which the lowest in energy and the most prominent are 1.9 at 5.6 eV, 4.4 at 6.4 eV, 2.0 at 7.2 eV and 3.2 at 8.5 eV.", "The onsets share the error of HSE06's gap. In our tests on crystals other than halides to which it gave 4 to 6 eV, HSE06 missed 14 measured band gaps by 0.4 eV on average, nearly always too narrow, and 28 edges of absorption by as much, either way.", "The remaining notes are on the crystal's structure and ground state.", "Its volume ends 5% smaller than in the measured structure from which it began."]}, "run_times": {"this_property": ["HSE06 single point with band energies (64 atoms, 8 k-points, bands at 3 k-points): 35 s on 32 vCPUs (AMD EPYC).", "r²SCAN+rVV10 single point with independent-particle optics (64 atoms, 18 k-points, 316 bands, k·p interpolation between the k-points): 61 s on 16 vCPUs (AMD EPYC).", "r²SCAN+rVV10 single point with independent-particle optics (64 atoms, 18 k-points, 1 k-point for the optics, 109 empty bands): 45 s on 16 vCPUs (AMD EPYC).", "Together these used 47 vCPU-minutes."]}}